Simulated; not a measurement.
{"formula": "GaTaO4", "space_group": "C2/m", "property": "electronic permittivity and Born charges", "method": {"name": "HSE06 perturbation theory, with the ions held, on the structure from r²SCAN", "program": "dft", "known_error": "In our tests of HSE06 on 19 crystals without moments, the electronic permittivity was typically 2% from the measured one, and at worst 35% too low."}, "notes": ["The indices and the reflectance, at normal incidence, hold well below the gap and above the vibrations, and the polarisability is by Clausius and Mossotti's relation. A single permittivity is a mean over directions, and the single index and the reflectance follow from the mean electronic permittivity. The principal indices are listed lowest first, and the birefringence is their spread.", "Tensors have x along a and y in the plane of a and b, and a Born tensor is that of the atom at its site's listed position, with a row for each direction of the field. An element's sites are numbered in the structure's order.", "The structure's stability wasn't tested in HSE06.", "The values leave out spin–orbit coupling.", "The remaining notes are on the crystal's structure and ground state.", "In a wide-gap oxide of Ti, V, Nb, Ta, Mo or W, the gap in r²SCAN is typically 0 to 15% below the measured edge of absorption, by our tests."], "caution": "The crystal's structure or ground state is in some doubt; see the notes after the results.", "structure": {"cell": {"a": 12.488, "b": 3.803, "c": 6.599, "beta": 107.87}, "sites": [["Ga", "4i", 0.1964, 0, 0.3129], ["Ta", "4i", 0.1045, 0, 0.7286], ["O", "4i", 0.0548, 0, 0.3678], ["O", "4i", 0.1382, 0, 0.0154], ["O", "4i", 0.2583, 0, 0.6459], ["O", "4i", 0.3632, 0, 0.2989]], "relaxed_in": "r²SCAN", "starting_structure": "a calculated one from the Open Quantum Materials Database"}, "values": {"electronic_permittivity": 3.75, "refractive_index": 1.94, "principal_refractive_indices": [1.892, 1.957, 1.958], "birefringence": 0.066, "reflectance_below_the_gap": 0.102, "electronic_polarisability_Å3_per_formula_unit": 8.51, "electronic_permittivity_tensor": [[3.61, 0, 0.09], [0, 3.83, 0], [0.09, 0, 3.8]], "born_charges_e": [{"site": "Ga", "mean": 3.66, "tensor": [[3.83, 0, -0.36], [0, 3.24, 0], [-0.01, 0, 3.91]]}, {"site": "Ta", "mean": 5.76, "tensor": [[4.99, 0, 0.77], [0, 6.69, 0], [0.33, 0, 5.61]]}, {"site": "O1", "mean": -2.34, "tensor": [[-3.63, 0, -0.74], [0, -1.1, 0], [-0.62, 0, -2.3]]}, {"site": "O2", "mean": -2.14, "tensor": [[-1.03, 0, -0.13], [0, -1.16, 0], [0.08, 0, -4.25]]}, {"site": "O3", "mean": -2.31, "tensor": [[-2.45, 0, 0.43], [0, -2.56, 0], [0.21, 0, -1.92]]}, {"site": "O4", "mean": -2.63, "tensor": [[-1.72, 0, 0.04], [0, -5.11, 0], [0.02, 0, -1.05]]}]}, "ground_state": {"method": "r²SCAN", "program": "dft", "energy_above_hull_meV_per_atom": 11, "magnetic_order": "none"}, "notes_on_the_results": {"notes": ["The remaining notes are on the crystal's structure and ground state.", "The crystal lies 11 meV per atom above another structure of this formula, one built by analogy with a form of InTaO₄, in space group P2/c."]}, "run_times": {"this_property": ["HSE06 single point (12 atoms, 16 k-points): 7 s on 16 vCPUs (Intel Xeon).", "HSE06 DFPT permittivity and Born charges with their ground state (12 atoms, 16 k-points, further k-points of its own for the field's response): 39 s on 16 vCPUs (Intel Xeon).", "Together these used 12 vCPU-minutes."]}}